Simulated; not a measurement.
{"formula": "Y2C", "space_group": "Fd-3m", "property": "orbital make-up of the electronic states", "method": {"name": "r²SCAN, with Löwdin's projections of the states", "program": "our DFT code", "known_error": "In our tests on 61 crystals, our DFT code and VASP agreed within 0.05 eV on a centre and 1 point on a share nine times in ten, but another choice of orbitals often changes a share by 10 to 60% of itself, and typically moves a centre by 0.1 eV, or by 0.3 for an early metal's d and 0.7 for a metal's p."}, "notes": ["Our DFT code projects the states on free atoms' orbitals, made orthogonal by Löwdin's method, and our own script averages over energy, so counts and shares are approximate.", "A shell's centre is the mean energy of the middle 80% of its filled states, over all its element's atoms, and its marks are the means around their 10% and 90% points. Its count includes its share of the bonds, so a formally empty shell has one too.", "Energies are from the Fermi level, and states are counted down to −17 eV. A shell may have gaps between its marks, so its centre is a mean and needn't be a level. Weight in a distant band can pull a mark far out, and the centre too.", "Densities of states are of both spins, and are converged to about 5%, except beside narrow peaks and in dips. Those at the Fermi level are averaged over about 0.1 eV, so beside a steep edge they take in its tail.", "The rest of the states lies in shells that aren't named, such as most elements' outer s, or in no orbital, as between the atoms. Most metals' empty p shells aren't projected on, so their neighbours' counts and shares take in part of that weight.", "The d shell of Y is wide enough to take in part of the neighbours' states, so its weight in the filled states and at the Fermi level can be too high."], "caution": "The crystal's structure or ground state is in some doubt; see the notes after the results.", "values": {"filled_shells": {"Y 4d": {"electrons_per_atom": 1.9, "centre_eV": null, "lower_mark_eV": null, "upper_mark_eV": -0.4}, "C 2p": {"electrons_per_atom": 3.4, "centre_eV": -2.06, "lower_mark_eV": -3.2, "upper_mark_eV": -1.3}}, "states_at_the_fermi_level_per_eV_per_atom": 0.61, "mean_states_per_eV_per_atom_in_ranges_from_the_fermi_level": {"−1.5 to 0 eV": 0.49, "−0.3 to 0 eV": 0.51, "0 to 0.3 eV": 0.81, "0 to 1.5 eV": 0.67}, "shares_at_the_fermi_level_percent": {"Y 4d": 88, "C 2p": 3, "the rest": 9}, "states_at_the_fermi_level_per_eV_per_atom_of_its_element": {"Y 4d": 0.81, "C 2p": 0.064}}, "structure": {"origin_choice": 2, "cell": {"a": 10.341}, "sites": [["Y", "32e", 0.2402, 0.2402, 0.2402], ["C", "16c", 0, 0, 0]], "relaxed_in": "r²SCAN", "starting_structure": "a calculated one from the Alexandria database"}, "ground_state": {"method": "r²SCAN", "program": "our DFT code", "energy_above_hull_meV_per_atom": 17, "magnetic_order": "ferromagnetic"}, "notes_on_the_results": {"notes": ["Part of Y 4d lies far down, among the s bands, which pull its lower mark down to −6.8 eV, and can pull its centre too, which comes out at −1.96 eV, so neither is given as a value.", "Within 1.5 eV of the Fermi level the density of states, per eV and atom and averaged over about 0.1 eV, is highest (1.19) at −0.80 eV. It stays above half of that from −1.03 to −0.68 eV. Within 1.5 eV of the Fermi level it is lowest (0.14) at −0.50 eV.", "The remaining notes are on the crystal's structure and ground state.", "The crystal lies 17 meV per atom above another structure of this formula, a measured one (COD 1531888) in space group R-3m.", "DFT often gives a metal weak moments that the real one lacks, so this one's may not be real."]}, "run_times": {"this_property": ["Our DFT code, r²SCAN single point with density of states (12 atoms, 6×6×6 k-mesh, 11×11×11 k-mesh for the density of states, spin-polarised): 27 s on 16 vCPUs (AMD EPYC)."]}}